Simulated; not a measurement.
{"formula": "Cu3GeSe3S", "space_group": "Cm", "property": "plasma frequency and Fermi velocity", "method": {"name": "r²SCAN", "program": "The DFT code and BoltzTraP2 26.3.1", "known_error": "In our tests on 28 metals, its plasma frequencies missed the measured ones by 13% in the median and were mostly too high, most of all in the magnets Fe and FeSn, at 1.7 and 2.6 times the measured."}, "notes": ["BoltzTraP2 interpolated the bands from 380 irreducible k-points. The sums over the Fermi surface are at 300 K, without spin–orbit coupling. The plasma frequency is Drude's, unscreened. All electrons are taken to have one mean free path λ, which isn't calculated. Correlations that make electrons heavier are left out."], "values": {"plasma_frequency_eV": 2.92, "rms_fermi_velocity_1e5_m_per_s": 3.4, "resistivity_times_mean_free_path_1e-16_ohm_m2": 21.7, "lowest_plasma_frequency_eV": 2.86, "highest_plasma_frequency_eV": 3.03, "resistivity_times_mean_free_path_along_best_axis_1e-16_ohm_m2": 19.8, "resistivity_times_mean_free_path_along_worst_axis_1e-16_ohm_m2": 23.3}, "structure": {"cell": {"a": 7.652, "b": 7.722, "c": 6.673, "beta": 124.76}, "sites": [["Cu", "2a", 0, 0, 0], ["Cu", "4b", 0.0227, 0.2633, 0.5231], ["Ge", "2a", 0.5202, 0, 0.0084], ["Se", "2a", 0.1374, 0, 0.7536], ["Se", "4b", 0.1433, 0.2472, 0.2643], ["S", "2a", 0.6397, 0, 0.763]], "relaxed_in": "r²SCAN", "starting_structure": "a calculated one from the Open Quantum Materials Database"}, "ground_state": {"method": "r²SCAN", "program": "dft", "energy_above_hull_meV_per_atom": 3, "magnetic_order": "none"}, "notes_on_the_results": {"notes": ["The plasma frequency is 3.03 eV along a, 2.88 along b and 2.86 normal to the ab plane, with a root mean square of 2.92. On their own k-mesh, these sums have 0.57 states per eV and atom at the Fermi level.", "The resistivity times λ is 19.8 × 10⁻¹⁶ Ω m² at 2° from a, 22.3 along b and 23.3 at 2° from the normal to the ab plane, with a harmonic mean of 21.7."]}, "run_times": {"this_property": ["r²SCAN single point with band energies, 3 runs (8 atoms, 245 k-points): from 13 s (bands at 130 k-points) to 34 s (bands at 320 k-points) on 16 vCPUs (AMD EPYC), summing to 70 s.", "BoltzTraP2, band interpolation and Boltzmann transport, 2 runs (8 atoms): 2 s (3 bands, 130 irreducible k-points) and 3 s (4 bands, 380 irreducible k-points) on 4 vCPUs (AMD EPYC).", "Together these used 19 vCPU-minutes."]}}